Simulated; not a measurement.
{"formula": "Ta2PdSe6", "space_group": "C2/m", "property": "Seebeck coefficient against doping and temperature", "of": {"carriers": "holes"}, "method": {"name": "Boltzmann equation at a constant relaxation time, on r²SCAN's bands with spin–orbit coupling and without rVV10", "program": "The DFT code and BoltzTraP2 26.3.1", "known_error": "In our tests on six undoped semimetals at 300 K, it had the wrong sign in four, and missed the measured coefficients by 9 to 177 μV/K. In later tests with the DFT code on ScAs and WSi₂, whose bands overlap by over 1 eV, it had the right signs, and missed their small coefficients by up to 7 μV/K. Our only test on a doped crystal whose bands overlap by over 0.1 eV in r²SCAN was Cu₃SbSe₄, which is really a semiconductor, and there it missed measured coefficients by up to 340 μV/K. Our checks add no k-points between the lines that a note describes, so a value can occasionally be off by several times what they show, above all where many bands cross near an edge, as in a supercell."}, "notes": ["Each mass is that of one parabolic band with as many holes and the same conductivity or Seebeck coefficient. Those are of the holes alone, and count the undoped crystal's own among them. The Seebeck mass is null where no such band was found.", "While one sign of carrier conducts, the coefficient depends on how the relaxation time changes with energy, and not on its length. The second set of values has scattering in proportion to the density of states, which in doped crystals missed measurements by more, nearly always falling short, and sometimes had the wrong sign. Among undoped semimetals it had the measured sign in CoSi, NbP, NbAs, TaAs and ScAs, but on r²SCAN's bands not in Fe₂VAl.", "Doping only moves the Fermi level in the static crystal's bands, which is crude at 10²¹ per cm³. Phonon drag and polarons are left out, and whether the crystal can be so doped or so heated isn't calculated."], "caution": "Some of these results are doubtful; see the notes after them.", "structure": {"cell": {"a": 12.609, "b": 3.386, "c": 10.506, "beta": 116.42}, "sites": [["Pd", "2a", 0, 0, 0], ["Ta", "4i", 0.3194, 0, 0.709], ["Se", "4i", 0.0082, 0, 0.2386], ["Se", "4i", 0.217, 0, 0.1264], ["Se", "4i", 0.3401, 0, 0.4602]], "relaxed_in": "r²SCAN+rVV10", "starting_structure": "a calculated one from the Materials Project"}, "values": {"net_doping_per_cm3": [1e+18, 1e+19, 1e+20, 1e+21], "seebeck_coefficient_microvolt_per_K": {"300 K": [-15, -15, -15, 3], "600 K": [-15, -15, -12, 8], "900 K": [-14, -14, -12, 11]}, "seebeck_coefficient_with_scattering_by_density_of_states_microvolt_per_K": {"300 K": [15, 16, 30, 4], "600 K": [34, 35, 40, -1], "900 K": [36, 37, 38, -2]}, "seebeck_coefficient_by_axis_microvolt_per_K": {"best conducting": {"300 K": [-15, -15, -14, 5], "600 K": [-12, -12, -10, 9], "900 K": [-11, -11, -8, 8]}, "second": {"300 K": [-22, -23, -26, -35], "600 K": [-38, -38, -40, -16], "900 K": [-46, -46, -47, 16]}, "third": {"300 K": [37, 36, 31, -38], "600 K": [21, 21, 22, 64], "900 K": [6, 7, 16, 143]}}, "conductivity_over_relaxation_time_1e18_per_ohm_m_s": {"300 K": [49, 49, 48, 54], "600 K": [50, 50, 50, 53], "900 K": [52, 52, 52, 53]}, "conductivity_over_relaxation_time_by_axis_1e18_per_ohm_m_s": {"best conducting": {"300 K": [130, 130, 130, 150], "600 K": [130, 130, 130, 150], "900 K": [140, 140, 140, 150]}, "second": {"300 K": [16, 16, 16, 6.6], "600 K": [16, 15, 15, 7.8], "900 K": [15, 15, 15, 10]}, "third": {"300 K": [1.5, 1.5, 1.6, 1.2], "600 K": [1.6, 1.6, 1.6, 1.7], "900 K": [1.8, 1.8, 1.8, 2.7]}}, "undoped_seebeck_coefficient_microvolt_per_K": {"300 K": -15, "600 K": -15, "900 K": -14}, "undoped_seebeck_coefficient_with_scattering_by_density_of_states_microvolt_per_K": {"300 K": 15, "600 K": 34, "900 K": 36}, "undoped_seebeck_coefficient_by_axis_microvolt_per_K": {"best conducting": {"300 K": -15, "600 K": -12, "900 K": -11}, "second": {"300 K": -22, "600 K": -38, "900 K": -46}, "third": {"300 K": 37, "600 K": 21, "900 K": 6}}, "undoped_conductivity_over_relaxation_time_1e18_per_ohm_m_s": {"300 K": 49, "600 K": 51, "900 K": 52}, "undoped_conductivity_over_relaxation_time_by_axis_1e18_per_ohm_m_s": {"best conducting": {"300 K": 130, "600 K": 130, "900 K": 140}, "second": {"300 K": 16, "600 K": 16, "900 K": 15}, "third": {"300 K": 1.5, "600 K": 1.6, "900 K": 1.8}}, "undoped_carriers_of_each_sign_per_cm3": {"300 K": 3.3e+20, "600 K": 3.7e+20, "900 K": 4.3e+20}, "fermi_level_below_the_valence_band_top_eV": {"300 K": [0.28, 0.28, 0.29, 0.51], "600 K": [0.29, 0.29, 0.3, 0.51], "900 K": [0.3, 0.3, 0.31, 0.5]}, "conductivity_mass_in_electron_masses": {"300 K": [0.3, 0.31, 0.31, 0.52], "600 K": [0.33, 0.33, 0.34, 0.55], "900 K": [0.38, 0.38, 0.39, 0.59]}, "seebeck_mass_in_electron_masses": {"300 K": [0.56, 0.56, 0.55, null], "600 K": [0.51, 0.51, 0.5, 0.22], "900 K": [0.48, 0.48, 0.47, 0.33]}, "highest_power_factor_over_relaxation_time_1e10_W_per_m_K2_s": {"300 K": 0.55, "600 K": 0.43, "900 K": 0.66}, "doping_at_that_power_factor_per_cm3": {"300 K": 7e+20, "600 K": 9e+20, "900 K": 1e+21}, "seebeck_coefficient_at_that_power_factor_microvolt_per_K": {"300 K": 11, "600 K": 9, "900 K": 11}, "overlap_of_these_bands_eV": 0.34}, "ground_state": {"method": "r²SCAN+rVV10", "program": "dft", "energy_above_hull_meV_per_atom": 0, "magnetic_order": "none"}, "notes_on_the_results": {"notes": ["The undoped crystal's own electrons and holes change the coefficient by 10 μV/K or more up to 10²⁰ per cm³ at 300 K, up to 10²⁰ at 600 K and up to 10²¹ at 900 K, and the second set's often at heavier doping and lower temperature too. Those values, of which some even have their sign reversed, hang on the overlap, and on giving electrons and holes the same relaxation time. r²SCAN can close a real gap.", "The bands have an overlap of 0.34 eV, against an overlap of 0.35 eV without spin–orbit coupling. A narrow gap or an overlap can change much with the method, and these results with it.", "Within 0.3 eV of their top, the valence bands have maxima at the zone-boundary point k = (0, 0, 0.5) (one valley) and at the zone-boundary point k = (1, 0, −0.5) (one valley, 0.23 eV lower). Here k is in the reciprocal axes of the conventional cell. Valleys with a barrier of under 15 meV between them count as one. Where two bands cross, the interpolation can make the crossing look like a valley.", "The sums count the calculated bands' states within 1.2 eV of the band edges, with BoltzTraP2's limit on the Fermi function's argument (fd._FD_XMAX) set to 60. For the second set, our script finds the mean squared velocity at each energy in bins of 0.005 meV, on up to eight randomly shifted k-meshes.", "BoltzTraP2 interpolated the bands from 1,273 k-points that symmetry leaves distinct, and misses further points near the edges by about 2 meV. The crystal's lattice planes lie up to 9.4 Å apart, so each k-point near a band edge was put on a line of 12 across the zone, at right angles to those planes. As a check, the sums were repeated with lines of half as many, and with a Fourier series that is smoother from one line to the next, and on a coarser mesh of the interpolated bands, each time with other random shifts. That changes the given tables of Seebeck coefficients and conductivities by 2% or less, with a coefficient's size taken as at least 86 μV/K and at most 500.", "If the real crystal has a gap, even HSE06 may leave it too narrow or closed, since the structure was relaxed without one, which can move the bonds that set it.", "The undoped values hang on the overlap, and the coefficient above all on the assumption that electrons and holes have the same relaxation time. At 300, 600 and 900 K the two sets disagree even in its sign, so the bands alone don't settle it.", "The values without an axis are for grains of all orientations side by side. In so low a symmetry the axes are the conductivity's principal ones, which are found anew at each doping and temperature. It can conduct under 5% as well along the second and along the third as it does at best, so the coefficient there is of little use, and a few carriers of the other sign can set it.", "The highest power factor is sought among the dopings of 10¹⁷ to 10²¹ per cm³ that give the coefficient the carriers' own sign, and leave the Fermi level within 0.5 eV of the overlap. At 900 K it is still rising at one of those limits. At 300, 600 and 900 K its coefficient is under 100 μV/K in size, so the carriers' own conduction of heat would leave a poor thermoelectric."]}, "run_times": {"this_property": ["r²SCAN single point (9 atoms, 54 k-points): 8 s on 4 vCPUs (AMD EPYC).", "r²SCAN single point (9 atoms, 432 k-points): 17 s on 16 vCPUs (AMD EPYC).", "r²SCAN single point with band energies, 3 runs (9 atoms, 225 k-points): from 10 s (bands at 73 k-points) to 34 s (bands at 1,020 k-points) on 16 vCPUs (AMD EPYC), summing to 64 s.", "r²SCAN single point with band energies (9 atoms, 225 k-points, bands at 26 k-points): 17 s on 4 vCPUs (AMD EPYC).", "r²SCAN+SOC single point with band energies, 6 runs (9 atoms, 288 k-points): from 43 s (bands at 64 k-points) to 3.9 min (bands at 244 k-points) on 16 vCPUs, summing to 12 min.", "BoltzTraP2, band interpolation and Boltzmann transport, 4 runs (9 atoms, 7 bands): from 10 s (931 irreducible k-points) to 28 s (1,273 irreducible k-points) on 4 vCPUs (AMD EPYC), summing to 70 s.", "BoltzTraP2, band interpolation and search for valleys (9 atoms, 7 bands, 547 irreducible k-points): 4 s on 4 vCPUs (AMD EPYC).", "Together these used 3.6 vCPU-hours."]}}